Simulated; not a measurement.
{"material": "amorphous ZrO₂", "defect": "Ni in place of Zr", "method": "These results are calculated by density functional theory, in the hybrid HSE06 unless a key names another functional. The film is modelled by 6 periodic cells, with no surface, which were chosen from 12 for a low energy and a wide gap. First the learned potential PET-MAD-S 1.6 quenched them from the melt at about 70 K/ps, with springs to keep hot anions from pairing. r²SCAN then aged each by keeping whichever of over 100 local disturbances lowered it, and r²SCAN+rVV10 relaxed it to zero stress. Plain r²SCAN then relaxed its atoms once more. Each site is a random Zr atom of a cell. The film only relaxes about the defect, and isn't melted or annealed with it, so an impurity that was there during growth may be bonded otherwise. Our plane-wave PAW DFT code relaxed each charge at fixed volume and spin, first in r²SCAN (500 eV) from distorted starts and from the neighbouring charges' structures, and then in HSE06 (450 eV) from the best of those, and at some sites also from the bond that two holes make in the cell with nothing added, at Γ. Spin–orbit coupling and zero-point motion are left out. Charged cells have Kumagai and Oba's correction, and vertical levels that of Gake et al., both in our own code, with the film's dielectric constants from perturbation theory in r²SCAN, at Γ in one to three of its cells. A carrier that is trapped away from the defect gets a point charge of its own, even in a neutral cell. Where such a neutral has one pair and no spin, the defect's point charge is shifted by the dipole of the ions' moves. With a distant carrier the correction is rough, and can be off by more than the error stated below.", "known_error": "In our tests, mostly on vacancies, H and main-group guests in oxides and nitrides, a site's thermodynamic level in HSE06 moved by 0.05 eV in VASP at the same structures (root mean square), by 0.2 in a cell four times as large, and by 0.2 with 60% more starts, which moved a mean of six sites by 0.1. Most hardly moved, and a few by 1 eV or more. Those starts moved HSE06's vertical levels by 0.4 eV, and formation energies in both HSE06 and r²SCAN by 0.2, apart from two sites in Si₃N₄. Where we compared them, HSE06's gaps of such cells lay from about 1.5 eV under measured ones (SiO₂ and AlN) to about 1 over (Nb₂O₅), so whether a level near an edge is in a real film's gap isn't settled.", "check_against_measurements": "In HSE06, eleven vertical levels in amorphous oxides were 0.9 eV from measured absorption, photoemission and detrapping energies (root mean square), which misses our bar of 0.6, though an absorption also has the attraction that these leave out. The error in a change was 1.2 eV, against 2.1 for predicting none. HSE06's thermodynamic levels in two silicate glasses failed against redox potentials in melts: under 80% of pairs were in order, and changes were worse than predicting none. A melt compensates each charge and these cells don't, and the errors follow the defect's charge, by about 1 eV for each unit.", "definitions": "A level is the Fermi level at which two relaxed charges are equal in energy, whatever barrier lies between them. A vertical level keeps the atoms of its first charge, and has no attraction between electron and hole. Each method's edges are its own highest filled and lowest empty levels of the same cell with nothing added. They can be tail states, and they and the film's own traps can lie on the miscoordinated atoms that a fast quench leaves. U is the level at which a charge gains an electron less that at which it loses one. It is given only at sites where every carrier is on or beside the defect, and the spin on the Ni changes in both steps with no bond between anions made or broken, so its mean needn't be the difference of the mean levels. A carrier counts as spread if under about half of it lies in a sphere of 15 atoms' volume. So small a cell can't hold a shallow, hydrogen-like state. A state with no unpaired electron is spin-restricted. Some vertical levels' final states were also tried with two unpaired electrons, of parallel or opposed spins, and the lowest that is on or beside the defect counts. Each method has its own state of each charge, which is the lowest that it found before any correction, except that one with a spread carrier has to be 0.7 eV lower to count, and one with a carrier trapped elsewhere 0.5 eV. Charges that weren't tried can be lower, as the film itself can trap further carriers. A bond is any contact within 0.45 Å of the covalent radii's sum that no third atom bridges at over 80°. But two cations, or two anions, that have two N or O neighbours in common count as bonded only if they share a filled orbital near the gap. Formation energies have the Fermi level at the method's own valence edge, and exchange atoms with fcc Ni and ω-Zr. They leave out what the glass itself gained, where undoing the defect shows a gain. If the Ni held all the change, its formal valence would be the charge plus 4. An atom's spin or share is that in its Voronoi cell. Where a state lists contacts between the film's cations, two that have an N or O neighbour in common appear only if they share a filled orbital near the gap. A real bond can be missing from that list.", "charges_tried": ["+1", "0", "−1", "−2", "−3"], "site": "4 of 6", "place_angstrom": [10.78, 4.38, 3.03], "bonds_of_the_Zr_that_was_there_in_r2scan": "O at 2.02, O at 2.06, O at 2.09, O at 2.10, O at 2.11, O at 2.31, O at 2.33 Å", "the_host_cells_atoms_by_number_of_bonds_in_r2scan": {"O": {"2": 1, "3": 39, "4": 31, "5": 1}, "Zr": {"5": 1, "6": 10, "7": 18, "8": 6, "9": 1}}, "structure_before_relaxing_made_from_the_r2scan_host": {"lattice_angstrom": [[11.041, -0.107, 0.122], [-0.105, 10.782, 0.028], [0.122, 0.026, 10.953]], "positions_angstrom": {"O1": [5.51, 8.08, 8.32], "O2": [8.86, 9.59, 6.84], "O3": [7.61, 2.28, 3.08], "O4": [1.16, 2.98, 8.62], "O5": [11.15, 0.5, 3.02], "O6": [10.38, 8.75, 3.16], "O7": [1.52, 3.02, 2.98], "O8": [6.47, 6.99, 5.69], "O9": [3.62, 4.67, 4.07], "O10": [1.68, 5.75, 6.64], "O11": [10.13, 2.62, 3.97], "O12": [0.01, 10.02, 5.31], "O13": [8.97, 2.96, 6.81], "O14": [3.44, 6.19, 1.74], "O15": [5.95, 10.81, 1.0], "O16": [10.96, 1.45, 0.61], "O17": [1.36, 7.7, 2.43], "O18": [6.65, 10.37, 7.87], "O19": [3.98, 9.47, 10.57], "O20": [6.3, 4.5, 7.44], "O21": [0.98, 7.93, 10.6], "O22": [0.72, 5.46, 1.34], "O23": [4.55, 5.43, 10.55], "O24": [4.47, 9.23, 6.11], "O25": [5.47, 8.26, 1.84], "O26": [9.02, 11.32, 9.09], "O27": [6.74, 1.75, 6.03], "O28": [7.2, 5.17, 1.77], "O29": [3.93, 6.95, 5.13], "O30": [5.68, 6.32, 3.46], "O31": [2.52, 0.99, 10.52], "O32": [7.64, -1.32, 10.39], "O33": [5.76, 2.84, 0.75], "O34": [9.82, 8.29, 8.94], "O35": [1.56, 7.88, 5.03], "O36": [2.75, 9.08, 8.3], "O37": [1.91, 10.08, 1.52], "O38": [4.08, 3.5, 6.29], "O39": [7.22, 4.72, 9.86], "O40": [0.88, 5.55, 4.19], "O41": [8.94, 8.22, 0.98], "O42": [7.56, 8.13, 3.37], "O43": [6.88, 9.59, 5.28], "O44": [6.84, 4.45, 4.73], "O45": [9.06, 0.79, 5.12], "O46": [0.67, 7.89, 7.31], "O47": [8.34, 10.53, 2.71], "O48": [5.5, -0.41, 3.36], "O49": [9.83, 6.15, 10.54], "O50": [5.21, 0.97, 9.47], "O51": [3.99, 3.34, 8.91], "O52": [4.86, 1.91, 4.15], "O53": [9.47, 3.35, 9.7], "O54": [9.57, 6.08, 2.7], "O55": [1.84, 5.56, 9.3], "O56": [7.26, 2.23, 8.6], "O57": [9.19, 7.46, 5.36], "O58": [6.47, 7.07, 10.67], "O59": [8.13, 1.59, 0.54], "O60": [2.18, 0.72, 4.27], "O61": [10.13, 5.5, 7.65], "O62": [3.83, 1.21, 1.72], "O63": [4.37, 0.84, 7.04], "O64": [9.39, 4.86, 4.84], "O65": [3.43, 8.74, 3.34], "O66": [2.5, 3.34, 0.59], "O67": [1.54, 2.87, 5.88], "O68": [10.7, 0.94, 7.19], "O69": [9.55, 3.51, 1.63], "O70": [7.68, 6.7, 8.24], "O71": [0.52, 10.59, 9.18], "O72": [4.08, 5.98, 7.49], "Zr73": [10.72, 9.62, 7.65], "Zr74": [2.8, 7.58, 6.77], "Zr75": [7.3, 9.25, 1.59], "Zr76": [3.0, 2.78, 4.47], "Zr77": [8.45, 4.33, 8.25], "Zr78": [0.15, 6.69, 9.0], "Zr79": [5.44, 2.51, 7.7], "Zr80": [7.26, 0.61, 10.04], "Zr81": [8.38, 7.53, 10.12], "Zr82": [1.66, 1.44, 1.62], "Zr83": [7.89, 3.7, 0.48], "Zr84": [10.85, 1.71, 9.5], "Zr85": [5.32, 11.05, 5.41], "Zr86": [4.04, 9.83, 1.67], "Zr87": [5.87, 1.57, 2.38], "Zr88": [5.1, 5.24, 5.52], "Zr89": [5.41, 8.26, 4.19], "Zr90": [10.85, 6.29, 5.84], "Zr91": [1.23, 9.45, 3.61], "Zr92": [1.96, 9.71, 10.28], "Zr93": [7.88, 6.15, 3.91], "Zr94": [2.4, 4.1, 7.58], "Zr95": [9.0, 9.47, 4.52], "Zr96": [2.4, 5.25, 0.23], "Zr97": [5.48, 6.19, 1.32], "Zr98": [2.59, 6.54, 3.58], "Zr99": [8.26, 3.01, 4.91], "Zr100": [0.26, 1.38, 5.06], "Zr101": [9.49, 1.45, 2.2], "Zr102": [7.15, 8.35, 7.05], "Zr103": [4.1, 2.28, 10.67], "Zr104": [10.69, 7.28, 1.55], "Zr105": [8.44, 0.9, 7.16], "Zr106": [4.62, 9.93, 8.41], "Zr107": [5.67, 6.0, 8.92], "Ni108": [10.78, 4.38, 3.03]}}, "gap_in_hse06_ev": 4.98, "gap_in_r2scan_ev": 3.82, "levels": [{"charges": "+1/0", "above_valence_edge_in_hse06_ev": 1.72, "below_conduction_edge_in_hse06_ev": 3.26, "above_valence_edge_in_r2scan_ev": -0.14, "notes_on_hse06": ["Here a carrier lies mainly on the film's atoms beyond the defect's first neighbours at charge +1, in a trap that the film has anyway or that the defect made."]}, {"charges": "0/−1", "above_valence_edge_in_hse06_ev": 0.8, "below_conduction_edge_in_hse06_ev": 4.18, "above_valence_edge_in_r2scan_ev": 0.71}, {"charges": "−1/−2", "above_valence_edge_in_hse06_ev": 1.72, "below_conduction_edge_in_hse06_ev": 3.26, "above_valence_edge_in_r2scan_ev": 1.49}, {"charges": "−2/−3", "above_valence_edge_in_hse06_ev": 4.82, "below_conduction_edge_in_hse06_ev": 0.16, "above_valence_edge_in_r2scan_ev": 3.89}, {"charges": "+1/−1", "above_valence_edge_in_hse06_ev": 1.26, "below_conduction_edge_in_hse06_ev": 3.72, "above_valence_edge_in_r2scan_ev": 0.29, "notes_on_hse06": ["Here a carrier lies mainly on the film's atoms beyond the defect's first neighbours at charge +1, in a trap that the film has anyway or that the defect made."]}], "vertical_levels": [{"from_charge": "0", "to_charge": "−1", "above_valence_edge_in_hse06_ev": 2.05, "below_conduction_edge_in_hse06_ev": 2.93}, {"from_charge": "−1", "to_charge": "−2", "above_valence_edge_in_hse06_ev": 2.95, "below_conduction_edge_in_hse06_ev": 2.02}, {"from_charge": "−2", "to_charge": "−1", "above_valence_edge_in_hse06_ev": 0.59, "below_conduction_edge_in_hse06_ev": 4.38}, {"from_charge": "−3", "to_charge": "−2", "above_valence_edge_in_hse06_ev": 3.27, "below_conduction_edge_in_hse06_ev": 1.71}], "u_by_charge_in_hse06_ev": {"−1": 0.92, "−2": 3.1}, "states_in_hse06": [{"charge": "+1", "unpaired_electrons": 1, "carriers": "some trapped elsewhere in the film", "lowest_of_the_charges_tried_at_fermi_levels": "below 1.26 eV", "formation_energy_in_r2scan_ev": 9.16, "correction_included_in_hse06_ev": -0.02, "bonds_of_the_added_Ni": "O at 1.83, O at 1.87, O at 1.91, O at 1.94, O at 2.02 Å", "new_bonds_between_anions": ["O6–O17 at 1.46 Å"], "atoms_with_most_spin": [{"atom": "Ni108", "spin": 0.94}, {"atom": "O54", "spin": 0.1, "from_the_added_atom_angstrom": 2.0, "bonds": "Zr at 2.01, Ni at 2.02, Zr at 2.04 Å"}], "trapped_pairs": [{"what": "two holes, in a new bond", "mainly_on": [{"atom": "O6", "from_the_added_atom_angstrom": 4.2, "bonds": "O at 1.46, Zr at 2.14, Zr at 2.17, Zr at 2.84 Å"}, {"atom": "O17", "from_the_added_atom_angstrom": 3.6, "bonds": "O at 1.46, Zr at 2.10, Zr at 2.28, Zr at 2.33 Å"}]}], "other_minima": [{"uncorrected_energy_over_this_in_hse06_ev": 0.97, "unpaired_electrons": 1}, {"uncorrected_energy_over_this_in_hse06_ev": 1.18, "unpaired_electrons": 3}, {"uncorrected_energy_over_this_in_hse06_ev": 1.31, "unpaired_electrons": 1}, {"uncorrected_energy_over_this_in_hse06_ev": 1.31, "unpaired_electrons": 1, "carriers": "on or beside the defect"}, {"uncorrected_energy_over_this_in_hse06_ev": 1.37, "unpaired_electrons": 5}, {"uncorrected_energy_over_this_in_hse06_ev": 1.45, "unpaired_electrons": 3, "carriers": "on or beside the defect"}, {"uncorrected_energy_over_this_in_hse06_ev": 1.46, "unpaired_electrons": 1, "carriers": "on or beside the defect"}, {"uncorrected_energy_over_this_in_hse06_ev": 1.64, "unpaired_electrons": 5, "carriers": "on or beside the defect"}, {"uncorrected_energy_over_this_in_hse06_ev": 1.7, "unpaired_electrons": 5, "carriers": "on or beside the defect"}], "unpaired_electrons_tried_in_either_method": [1, 3, 5], "starts": {"HSE06": 11, "r²SCAN": 23}, "largest_force_ev_per_angstrom": 0.032, "relaxed_positions_of_atoms_that_moved_over_0.15_angstrom": {"O6": [10.91, 8.5, 2.83], "O7": [1.72, 2.82, 3.02], "O11": [10.15, 2.85, 3.97], "O14": [3.3, 6.28, 1.8], "O17": [1.04, 7.76, 2.45], "O24": [4.7, 9.21, 6.11], "O32": [7.76, -1.27, 10.48], "O40": [0.69, 5.34, 4.06], "O41": [8.78, 7.99, 1.08], "O43": [6.97, 9.71, 5.29], "O47": [8.59, 10.42, 2.7], "O54": [9.53, 5.91, 2.79], "O57": [9.37, 7.54, 5.17], "O60": [2.23, 0.59, 4.52], "O64": [9.09, 5.0, 5.22], "O70": [7.6, 6.86, 8.24], "Zr90": [10.74, 6.16, 5.77], "Zr91": [1.46, 9.6, 3.75], "Zr98": [2.45, 6.35, 3.66], "Zr102": [6.94, 8.45, 7.06], "Zr104": [10.5, 6.95, 1.38], "Ni108": [10.78, 4.32, 2.86]}}, {"charge": "0", "unpaired_electrons": 0, "carriers": "on or beside the defect", "formation_energy_in_r2scan_ev": 9.03, "bonds_of_the_added_Ni": "O at 1.82, O at 1.83, O at 1.84, O at 1.92, O at 1.93, O at 1.97 Å", "other_minima": [{"uncorrected_energy_over_this_in_hse06_ev": -0.49, "unpaired_electrons": 2, "carriers": "some trapped elsewhere in the film"}, {"uncorrected_energy_over_this_in_hse06_ev": 0.25, "unpaired_electrons": 2}, {"uncorrected_energy_over_this_in_hse06_ev": 0.72, "unpaired_electrons": 0, "carriers": "some trapped elsewhere in the film"}], "unpaired_electrons_tried_in_either_method": [0, 2, 4], "starts": {"HSE06": 4, "r²SCAN": 20}, "largest_force_ev_per_angstrom": 0.042, "relaxed_positions_of_atoms_that_moved_over_0.15_angstrom": {"O5": [11.03, 0.62, 3.05], "O11": [10.1, 2.94, 3.99], "O15": [6.01, 10.94, 1.04], "O22": [0.82, 5.42, 1.56], "O24": [4.62, 9.2, 6.07], "O28": [7.34, 5.27, 1.72], "O32": [7.74, -1.19, 10.48], "O33": [5.37, 2.97, 0.9], "O40": [0.75, 5.32, 4.17], "O41": [8.87, 8.08, 1.07], "O44": [6.72, 4.41, 4.6], "O53": [9.61, 3.43, 9.58], "O54": [9.73, 5.76, 2.88], "O57": [9.31, 7.55, 5.3], "O59": [8.06, 2.03, 0.56], "O60": [2.1, 0.79, 4.17], "O64": [9.02, 5.02, 5.3], "O69": [9.96, 3.55, 1.61], "Zr80": [7.32, 0.81, 10.14], "Zr83": [8.47, 4.15, 0.34], "Zr87": [5.82, 1.73, 2.35], "Zr98": [2.45, 6.39, 3.58], "Zr101": [9.43, 1.61, 2.26], "Zr104": [10.66, 7.18, 1.67], "Ni108": [10.98, 4.29, 2.94]}}, {"charge": "−1", "unpaired_electrons": 1, "carriers": "on or beside the defect", "lowest_of_the_charges_tried_at_fermi_levels": "above 1.26 eV and below 1.72 eV", "formation_energy_in_r2scan_ev": 9.74, "correction_included_in_hse06_ev": 0.2, "bonds_of_the_added_Ni": "O at 1.81, O at 1.85, O at 1.89, O at 1.94, O at 2.12 Å", "atoms_with_most_spin": [{"atom": "Ni108", "spin": 0.93}], "other_minima": [{"uncorrected_energy_over_this_in_hse06_ev": 0.47, "unpaired_electrons": 3}], "unpaired_electrons_tried_in_either_method": [1, 3], "starts": {"HSE06": 2, "r²SCAN": 15}, "largest_force_ev_per_angstrom": 0.032, "relaxed_positions_of_atoms_that_moved_over_0.15_angstrom": {"O7": [1.65, 2.9, 2.99], "O11": [10.13, 2.91, 3.99], "O24": [4.65, 9.21, 6.09], "O28": [7.2, 5.16, 1.58], "O32": [7.7, -1.19, 10.47], "O33": [5.37, 2.95, 0.86], "O40": [0.71, 5.35, 4.15], "O49": [9.68, 6.06, 10.59], "O53": [9.6, 3.41, 9.55], "O54": [9.54, 5.97, 2.89], "O59": [8.02, 2.0, 0.56], "O64": [9.08, 5.02, 5.36], "O69": [9.86, 3.58, 1.63], "O70": [7.66, 6.86, 8.23], "Zr80": [7.3, 0.79, 10.12], "Zr83": [8.4, 4.12, 0.33], "Zr87": [5.85, 1.73, 2.31], "Zr93": [7.9, 6.22, 4.07], "Zr98": [2.45, 6.38, 3.62], "Zr101": [9.46, 1.62, 2.26], "Zr102": [7.03, 8.45, 7.03], "Zr104": [10.63, 7.21, 1.72], "Ni108": [10.89, 4.33, 2.92]}}, {"charge": "−2", "unpaired_electrons": 2, "carriers": "on or beside the defect", "lowest_of_the_charges_tried_at_fermi_levels": "above 1.72 eV and below 4.82 eV", "formation_energy_in_r2scan_ev": 11.23, "correction_included_in_hse06_ev": 0.55, "bonds_of_the_added_Ni": "O at 1.95, O at 1.96, O at 2.04, O at 2.08, O at 2.23, O at 2.25 Å", "atoms_with_most_spin": [{"atom": "Ni108", "spin": 1.74}], "unpaired_electrons_tried_in_either_method": [0, 2], "starts": {"HSE06": 1, "r²SCAN": 13}, "largest_force_ev_per_angstrom": 0.039, "relaxed_positions_of_atoms_that_moved_over_0.15_angstrom": {"O11": [10.1, 2.8, 4.05], "O28": [7.16, 5.13, 1.53], "O33": [5.38, 2.93, 0.85], "O39": [7.28, 4.71, 9.69], "O49": [9.67, 6.06, 10.56], "O53": [9.59, 3.39, 9.53], "O54": [9.52, 5.99, 2.89], "O59": [7.98, 1.96, 0.55], "O64": [9.1, 5.02, 5.4], "O69": [9.76, 3.55, 1.6], "Zr77": [8.49, 4.38, 8.08], "Zr80": [7.28, 0.76, 10.11], "Zr83": [8.37, 4.07, 0.32], "Zr87": [5.85, 1.71, 2.31], "Zr93": [7.94, 6.22, 4.1], "Zr98": [2.49, 6.43, 3.63], "Zr101": [9.46, 1.64, 2.25], "Zr104": [10.63, 7.18, 1.72], "Ni108": [10.99, 4.29, 2.91]}}, {"charge": "−3", "unpaired_electrons": 1, "carriers": "on or beside the defect", "lowest_of_the_charges_tried_at_fermi_levels": "above 4.82 eV", "formation_energy_in_r2scan_ev": 15.12, "correction_included_in_hse06_ev": 1.08, "bonds_of_the_added_Ni": "O at 2.02, O at 2.03, O at 2.04, O at 2.08, O at 2.29 Å", "atoms_with_most_spin": [{"atom": "Ni108", "spin": 1.14}], "other_minima": [{"uncorrected_energy_over_this_in_hse06_ev": -0.1, "unpaired_electrons": 3, "carriers": "some trapped elsewhere in the film"}], "unpaired_electrons_tried_in_either_method": [1, 3], "starts": {"HSE06": 2, "r²SCAN": 15}, "largest_force_ev_per_angstrom": 0.032, "relaxed_positions_of_atoms_that_moved_over_0.15_angstrom": {"O7": [1.8, 2.91, 3.02], "O28": [6.9, 4.96, 1.54], "O33": [5.75, 2.69, 0.61], "O40": [0.68, 5.51, 4.11], "O54": [9.29, 6.11, 2.82], "O60": [2.17, 0.66, 4.47], "O64": [9.15, 4.99, 5.34], "Zr93": [7.9, 6.24, 4.16], "Zr98": [2.4, 6.39, 3.62], "Zr101": [9.54, 1.63, 2.2], "Zr104": [10.58, 7.06, 1.72], "Ni108": [11.14, 3.83, 2.66]}}]}